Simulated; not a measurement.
{"film": "amorphous InGaZnO₄", "defect": "one H in an oxygen vacancy", "method": "Plane-wave PAW DFT in VASP 6.6.1, with the potentials In_d, Ga_d_GW, Zn, O and H, at 450 eV, in a periodic amorphous cell of about 72 metal atoms, made self-consistent at the one k-point (¼, ¼, ¼). Each run begins with a rough one in PBEsol, which in a charged cell gives a BRMIX warning, as it starts from neutral atoms. Every run is a single point at a structure that r²SCAN relaxed in our DFT code, in a cell that a learned potential had quenched. A defect's structure is a minimum from a search about one site. It needn't be the lowest there, nor its charge the stable one. The cell has one defect for about 100 O, and a uniform background cancels any charge. Its O are matched to the perfect film's by the least movement, which also names any vacant site, and a distance from the defect is from the nearest of that site and its H. r²SCAN and LAK are meta-GGAs, and HSE06 is a screened hybrid. A shift is a core electron's binding energy, as XPS sees it, less its element's mean in the perfect cell. An initial-state shift has no hole, and is that of the depth of r²SCAN's 1s level, for the metals too. A shift with the hole comes from the cost in total energy of taking an electron from one atom's O 1s, In 3d, Ga 2p or Zn 2p shell and out of the cell, while the valence electrons relax, without spin, and the atoms and the other core electrons are held. That cost less the 1s level's depth is set against its mean over eight O, or two atoms of that metal, drawn at random from the perfect cell, and the difference is added to the initial-state shift. A defect's cell is aligned with the perfect one on the levels of the half of the atoms that lie furthest from the defect. The atoms described are any hydroxyl's O, the nearest metal to any H on metal and, where electrons are trapped, the nearby metal or pair of metals whose spheres gain most s electrons in r²SCAN. Beside an H, those must also match the metals that hold the electrons in our DFT code. If that leaves no O or no metal, the most changed one is added, which is that within 4 Å whose 1s level the defect moves most, up or down. In, Ga and Zn count as bonded to O within 2.65, 2.35 and 2.5 Å, and to H within 2.45, 2.2 and 2.25, and H to O within 1.3.", "film's_making": "The film is modelled by 8 cubic, periodic and stoichiometric cells of 168 atoms, with no surface and no hydrogen of their own. A learned potential cooled each from a melt, at 10 K/ps from 1,900 to 700 K, at no pressure. r²SCAN relaxed the cells to zero pressure, though a cube keeps a shear stress of about 1 GPa, and aged them: it put a vacancy (neutral, and +2) or a proton at each O, or a hydride beside each metal atom, relaxed, undid that and relaxed again, and kept any form that was over 0.04 eV lower with no O–O or metal–metal bond. A wider search can still find lower ones. A sputtered or ALD film isn't made so, and its structure may differ.", "known_errors": "An initial-state shift can have the wrong sign beside a defect: in our first 450 or so defects, r²SCAN's hole added 0.4 to 1.0 eV at a hydroxyl, and took 0.3 to 1.0 eV from a metal with trapped electrons, 0.2 ± 0.1 from a hydride's metal and 0.1 ± 0.2 from an O beside a vacancy. Beside a charged defect that was alone, with no free carriers, the shifts would be roughly 0.2 eV higher for each positive charge and lower for each negative one, which can be 100% of them, and that isn't added. The few drawn atoms leave the zero of the shifts with a hole unsure by about 0.04 eV, or 8% of a shift of 0.5 eV. In five defects' cells, a cutoff of 600 eV or four k-points moved r²SCAN's shifts by at most 0.01 eV, or 2% of their mean size. Between gases, such shifts were within about 5% of those of PySCF with all electrons, though each metal had only two or three gases. No larger cell was tried, and no second code has repeated a film.", "lab_check": "Against hydroxyls' measured O 1s shifts in eight crystalline hydroxides and oxyhydroxides, r²SCAN's were 14% (0.16 eV) off on average, mostly too small, which passes our bar of 25%. LAK's and HSE06's were 12% off. In amorphous InGaZnO₄, ZnGa₂O₄ and ZnAl₂O₄, seven separations of O 1s from a metal's line, less the same in that metal's own oxide, were 92% (0.23 eV) off in r²SCAN, which misses that bar, though the sources themselves scatter by 0.1 to 0.3 eV. The shifts of metal–metal bonds in GaSe and InSe had the right sign and were 33% too small, but are too few for a test. No shift at a vacancy or a hydride was checked.", "series": "XPS shifts: single H atoms in oxygen vacancies in amorphous InGaZnO₄", "cell": {"name": "cell 8, site 155, from a later search", "atoms_with_no_defect": "In24 Ga24 Zn24 O96", "side_Å": 12.92, "film's_density_g/cm³": 5.84}, "charge": "−1", "hydrogen_is": "H on metal", "metals_about_the_vacant_site_in_the_perfect_film": "In3Zn", "atoms_within_4_Å_of_the_defect_or_described_below,_by_their_numbers_in_this_cell,_xyz_in_Å": "the vacant site: 0.54 0.23 -0.67; H 167: 0.00 0.00 0.00; Zn 65: -0.17 0.65 1.55; In 8: -1.53 -0.87 -0.50; In 21: 0.13 0.97 -2.54; In 23: 2.30 -0.81 -1.03; O 112: 1.75 -0.16 1.89; O 108: -2.08 -0.33 1.52; O 115: -1.81 1.20 -1.58; O 160: -0.30 -2.56 -0.91; O 96: -0.66 2.47 0.96; O 118: -0.75 -0.94 -2.81; O 150: 0.48 2.94 -1.65; Zn 67: 1.06 3.06 0.29; O 89: 2.84 2.27 0.81; Ga 31: 0.22 -2.54 -2.73; O 155: 1.74 0.79 -3.98; Zn 69: -1.68 3.05 -0.79; O 104: -0.17 0.36 3.57; O 102: 2.13 -2.38 -2.69; Zn 68: 3.94 1.74 -0.75; O 154: 3.25 -2.18 0.19; In 10: 1.06 -1.63 3.20; O 106: 4.14 0.04 -1.93; Ga 41: 2.93 1.17 2.28; O 91: 0.67 -3.36 1.85; O 94: -3.30 -1.79 -1.13", "about_this_form": ["A wider search in r²SCAN has since found a lower form at this site and charge.", "In r²SCAN this form's highest filled level lies over the conduction edge or within 0.3 eV of it, so in a larger cell the band may take its electrons.", "Its H is bonded as at charge +1, and metals nearby trap the two further electrons. Except in Ga-rich films with no In, such forms nearly always lie over their site's form at +1 in HSE06, even with the Fermi level at the conduction edge."], "atoms": [{"line": "O 1s of atom 108", "is": "the most changed O within 4 Å", "neighbours_(and_how_many_O_each_metal_has)": "Zn at 2.03 Å (4 O), Zn at 2.14 Å (4 O), In at 2.16 Å (5 O), In at 2.18 Å (6 O)", "from_the_defect_Å": 2.6, "in_the_perfect_film": "Zn at 2.06 Å (5 O), Zn at 2.07 Å (4 O), In at 2.12 Å (6 O), In at 2.31 Å (6 O)", "moved_from_there_Å": 0.33, "initial-state_shift_in_r²SCAN_eV": -0.48, "of_which_the_change_from_the_perfect_film_eV": -0.4, "shift_with_the_hole_eV": {"r²SCAN": -0.86, "LAK": -0.87, "HSE06": -0.92}}, {"line": "Zn 2p of atom 65", "is": "the nearest metal to an H on metal", "neighbours": "O at 1.98, 2.04, 2.11 and 2.14 Å; H at 1.69 Å; nearest metal In at 2.89 Å", "from_the_defect_Å": 1.69, "in_the_perfect_film": "O at 1.97, 2.04, 2.06, 2.16 and 2.17 Å; nearest metal Zn at 2.86 Å", "moved_from_there_Å": 0.25, "initial-state_shift_in_r²SCAN_eV": 0.21, "of_which_the_change_from_the_perfect_film_eV": 0.2, "shift_with_the_hole_eV": {"r²SCAN": -0.09, "LAK": -0.11, "HSE06": -0.13}}, {"line": "In 3d of atom 23", "is": "a metal with a share of the trapped electrons", "neighbours": "O at 2.07, 2.22 and 2.28 Å; nearest metal Zn at 3.05 Å", "from_the_defect_Å": 2.08, "in_the_perfect_film": "O at 2.00, 2.06, 2.13 and 2.22 Å; nearest metal Ga at 3.20 Å", "moved_from_there_Å": 0.36, "s_electrons_gained_in_r²SCAN": 0.22, "initial-state_shift_in_r²SCAN_eV": -0.38, "of_which_the_change_from_the_perfect_film_eV": -0.3, "shift_with_the_hole_eV": {"r²SCAN": -1.17, "LAK": -1.22, "HSE06": -1.25}}], "other_atoms_within_4_Å": {"columns": "the atom (and its neighbours), its distance from the defect in Å, its initial-state shift in r²SCAN, and the change in that from the perfect film, in eV", "rows": ["In 8 (5 O and 1 H, was 6 O) 1.83 -0.02 0.07", "In 21 (5 O, was 6 O) 2.05 0.02 0.34", "O 112 (InGaZn) 2.58 -0.21 -0.26", "O 115 (In3Zn) 2.69 -0.14 -0.01", "O 160 (In2Ga) 2.73 -0.39 -0.21", "O 96 (Zn4) 2.74 0.07 0.07", "O 118 (In2Ga2) 2.76 0.00 0.02", "O 150 (InGaZn2) 2.88 0.34 0.13", "Zn 67 (4 O) 3.03 0.23 0.08", "O 89 (GaZn3) 3.40 0.46 0.02", "Ga 31 (4 O, was 5 O) 3.47 0.25 -0.05", "O 155 (In2Ga2) 3.56 0.03 -0.09", "Zn 69 (5 O) 3.57 0.19 0.03", "O 104 (In2Zn2) 3.60 0.08 -0.03", "O 102 (In2GaZn) 3.66 0.10 -0.13", "Zn 68 (4 O) 3.71 -0.33 0.18", "O 154 (In2Zn) 3.73 -0.86 -0.25", "In 10 (6 O) 3.74 0.28 -0.03", "O 106 (InGaZn) 3.82 -0.63 -0.24", "Ga 41 (4 O) 3.89 -0.03 -0.12", "O 91 (In4) 3.90 -0.38 -0.02", "O 94 (InGaZn) 3.93 0.22 0.01"]}, "initial-state_shifts_in_r²SCAN_of_the_cell's_95_O": {"mean_change_from_the_perfect_film_of_the_15_within_4_Å_eV": -0.09, "greatest_eV": {"here": 0.9, "at_the_same_sites_in_the_perfect_film": 0.99}, "number_over_+0.8_eV": {"here": 1, "at_the_same_sites_in_the_perfect_film": 1}}, "rough_addition_to_the_shifts_beside_the_defect_if_it_were_alone,_with_no_background_or_free_carriers,_as_a_point_charge_in_the_film's_calculated_static_permittivity_eV": -0.2, "mean_seconds_for_one_hole_on_16_vCPUs,_with_the_last_two_starting_from_r²SCAN's_orbitals": {"the start in PBEsol": 245, "r²SCAN": 437, "LAK": 472, "HSE06": 2679}, "run_times": ["r²SCAN ground state, with core levels and field gradients, in VASP, 2 runs (168 atoms): 492 to 716 s each on 16 vCPUs (AMD EPYC).", "single points with a core hole in r²SCAN, then LAK, then HSE06, in VASP, 3 runs (168 atoms): 3,162 to 4,391 s each on 16 vCPUs (Intel Xeon).", "LAK ground state, with core levels and field gradients, in VASP (168 atoms): 803 s on 16 vCPUs (Intel Xeon).", "HSE06 ground state, with core levels and field gradients, in VASP (168 atoms): 3,666 s on 16 vCPUs (AMD EPYC)."]}